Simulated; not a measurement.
{"step": "Al(CH3CH(CH2)CH3)2F* → Al(CH3CH(CH2)CH3)F* + CH3CH(CH2)CH3*", "abbreviations": {"CH3CH(CH2)CH3": "isobutyl, C4H9"}, "face": "NiAl(100)", "about": "Part of a network of reactions for the thermal atomic layer deposition of NiAl on itself. The slab was cut from the crystal at rev-vdW-DF2's lattice (a = 2.881 Å), and is 8.6 Å thick, with its lowest 57% of atoms held and Al outermost. In rev-vdW-DF2 its surface energy is 26% above that of the lowest face that was tried, (110), at chemical potentials midway between those of the film's equilibria with its two neighbouring solids. In rev-vdW-DF2's tests of this slab with Cl, CO and an adatom, a finer k-mesh than the energies' moved an energy of adsorption by up to 0.02 eV (1.4%), a wider cell (where the site was the same) by 0.007 eV (0.4%), and more held layers by 0.03 eV (1.9%), where the percentages are of those energies' mean size.", "method": "Plane-wave PAW DFT in our DFT code. rev-vdW-DF2 made the structures and vibrations, from starts that learned potentials proposed, and r²SCAN+rVV10, optB88-vdW and RPBE are single points on those structures. optB88-vdW is close kin to rev-vdW-DF2, so their agreement shows little, and RPBE has no dispersion, so it binds large fragments too weakly. A star marks what is adsorbed. Each fragment is alone in its cell on a clean face, where a film that grows is crowded and rough. Energies are electronic, with no zero-point energy unless they say so. The slab is Al72Ni54, with its lowest 72 atoms held, in a cell of 1.49 nm² by 27.5 Å, with a dipole correction. Its k-mesh is 2×2 shifted for structures and 3×3 shifted for energies, which are extrapolated from a Gaussian smearing of 0.2 eV. Each energy had a search for lower electronic states. rev-vdW-DF2's also tested for a magnet, and the other methods have spin only where it found one. Wavenumbers are with the slab held still, so by the reduced mass the stretch of a bond to one of its atoms is too low, by up to about half where that atom is much the lighter. Reactants and products are each at their lowest found, and apart, from runs that aren't among those timed here. Free molecules and solids were relaxed in rev-vdW-DF2 too, in cells and meshes of their own, and each method has one cutoff for them and the slab. Atoms count as bonded within 1.22 times the sum of their covalent radii plus 0.1 Å, and hollows of different stacking aren't told apart.", "search": "The learned potential PET-MAD began 18 scans and 40 guesses with the bonds half made, and refined the lowest, which it also tried at 24 other places. Another learned potential climbed from 32 copies of the lowest tops. DFT tried 2 of the lowest paths, and a lower one may exist. Moves between sites and conformers are taken to be faster than the step. One calculator jumped between all these structures, which is the likely cause of any warning on its trajectory's energy.", "known_errors": ["Against 15 barriers of small molecules on Ru, Rh, Ir and NiAl, derived from measurements (three are those of functionals that match molecular beams, one of them RPBE), the mean absolute error was 0.41 eV (46% of the mean size) in rev-vdW-DF2, 0.50 (55%) in r²SCAN+rVV10, 0.35 (39%) in optB88-vdW and 0.16 (18%) in RPBE. On average rev-vdW-DF2 put the 7 from the gas 0.56 eV (77%) too low, the 5 splittings on the surface 0.29 eV (31%) too low and the 3 recombinations 0.28 eV (22%) too high. In rev-vdW-DF2, 29 differences between them of over 0.2 eV (0.87 on average) were 58% off, and 86% had the right sign. So rev-vdW-DF2 missed our pass mark (0.2 eV and 25%, with differences under 50% off and 85% right in sign). RPBE met it. Trends between faces are barely tested. No measured case had a halogen, a precursor or a large ligand, or was on Mo or a silicide.", "In all 26 whole reactions that were checked against tabulated enthalpies (of metal halides, carbonyls and RuO₄), all four methods put the way from the gaseous precursor to the film too far uphill, by a mean 1.6 to 1.9 eV a molecule (47% to 57% of the mean size). Their spread doesn't show this error, and how it's shared among the steps is unknown.", "A random 162 steps were searched again on PET-MAD alone, about three times as hard and from another seed. In rev-vdW-DF2 its top was over 0.1 eV lower (about 14% of a typical barrier) in 24, and that much higher in 11. Only 10 of the lower ones were converged saddles that lead to the products, and those were at most 0.5 eV lower.", "As a test of the program alone, VASP made r²SCAN+rVV10 single points on the same structures for 1099 steps of smaller fragments without spin. Its barriers differed from our DFT code's by a mean 0.004 eV (0.6% of their mean size), and by at most 0.03."], "outcome": "On the lowest proposed path DFT found no saddle, and its start relaxed straight to the products. The top is no stationary point: DFT relaxed it with its reacting coordinates held where PET-MAD's path was highest, and with springs on any other bond within the adsorbate that was about to part.", "top_above_the_reactants_eV": {"rev-vdW-DF2": 0.26, "r²SCAN+rVV10": 0.22, "optB88-vdW": 0.34, "RPBE": 0.14, "range": "0.20 eV, 83% of their mean size (0.12 eV without RPBE)"}, "top_above_the_free_molecule_eV": {"rev-vdW-DF2": -2.14, "r²SCAN+rVV10": -2.44, "optB88-vdW": -2.23, "RPBE": -0.81, "range": "1.63 eV, 86% of their mean size (0.30 eV without RPBE)", "signs": "agree"}, "reaction_energy_eV": {"rev-vdW-DF2": -0.42, "r²SCAN+rVV10": -0.4, "optB88-vdW": -0.37, "RPBE": -0.69, "range": "0.32 eV, 68% of their mean size (0.05 eV without RPBE)", "signs": "agree"}, "rates": {"about": "By transition-state theory, at kT/h over the highest in free energy of the top and the two sides, with no tunnelling, diffusion or count of equivalent paths. Where two fragments meet, a constant is per site, and is to be multiplied by both coverages. The adsorbate's atoms vibrate harmonically on a rigid slab, with imaginary modes and those under 50 cm⁻¹ raised to that, which understates the entropy of what is loosely bound.", "°C": [200, 300, 400], "forward": {"rev-vdW-DF2_zero_point_change_to_the_top_eV": 0.05, "rev-vdW-DF2_prefactor_over_the_top_at_300_°C_per_s": "2.0e+12", "log10_rate_constant_per_s": {"rev-vdW-DF2": [9.0, 9.6, 10.0], "r²SCAN+rVV10": [9.5, 10.0, 10.3], "optB88-vdW": [8.2, 8.9, 9.4], "RPBE": [10.3, 10.6, 10.9], "range": [2.1, 1.7, 1.5], "range_without_RPBE": [1.3, 1.1, 0.9]}}, "backward": {"rev-vdW-DF2_zero_point_change_to_the_top_eV": 0.02, "rev-vdW-DF2_prefactor_over_the_top_at_300_°C_per_s": "5.1e+11", "log10_rate_constant_per_s": {"rev-vdW-DF2": [4.3, 5.6, 6.5], "r²SCAN+rVV10": [5.0, 6.1, 7.0], "optB88-vdW": [4.0, 5.3, 6.2], "RPBE": [2.7, 4.3, 5.4], "range": [2.3, 1.8, 1.6], "range_without_RPBE": [1.0, 0.8, 0.8]}}, "from_the_gas": {"about": "Of an ideal gas that is trapped at every collision, and then either leaves or takes this step, on 15 sites a nm².", "collisions_per_site_and_s_at_10_Pa": [6400.0, 5800.0, 5300.0], "log10_chance_per_collision": {"rev-vdW-DF2": [0.0, 0.0, 0.0], "r²SCAN+rVV10": [0.0, 0.0, 0.0], "optB88-vdW": [0.0, 0.0, 0.0], "RPBE": [0.0, -0.2, -0.8], "range": [0.0, 0.2, 0.8], "range_without_RPBE": [0.0, 0.0, 0.0]}}}, "in_rev-vdW-DF2": {"apart": {"Al(CH3CH(CH2)CH3)2F*": "Al to 2 Al; F to 1 Al", "Al(CH3CH(CH2)CH3)F*": "Al to 4 Al; F to 1 Al", "CH3CH(CH2)CH3*": "C to 1 Al"}, "along_the_path": {"top": {"eV_against_the_top_on_the_structures_mesh": 0.0, "parting_Al1–C2_Å": 2.19, "bonded": "Al to 4 Al; C to 1 Al; F to 1 Al"}, "after": {"eV_against_the_top_on_the_structures_mesh": -0.24, "parting_Al1–C2_Å": 3.31, "bonded": "Al to 3 Al; C to 1 Al; F to 1 Al"}}, "at_the_top": {"bonds_to_the_slab_Å": {"Al1–Al(s)": [2.68, 2.83, 2.98, 3.1], "C2–Al(s)": [2.23], "F28–Al(s)": [1.83]}, "own_bonds_Å": {"Al1–C2": 2.19, "C2–C5": 1.54, "C5–C7": 1.53, "C5–C11": 1.53, "Al1–C15": 1.98, "C15–C18": 1.54, "C18–C20": 1.53, "C18–C24": 1.53, "Al1–F28": 1.89}, "bader_charge_e": -1.0, "bader_charges_e": {"Al1": 1.59, "C2": -0.86, "C5": 0.07, "C7": 0.02, "C11": 0.02, "C15": -0.66, "C18": 0.08, "C20": 0.01, "C24": 0.03, "F28": -0.97}, "work_function_eV": {"clean": 4.24, "with_it": 4.0}, "largest_move_of_a_slab_atom_Å": 0.13, "wavenumbers_cm-1": "15 32 36 51 57 65 83 94 136 151 174 182 204 226 226 240 244 270 289 335 363 372 386 392 411 417 512 530 630 652 800 801 891 895 925 929 936 941 982 990 1043 1058 1141 1146 1154 1166 1181 1182 1265 1283 1302 1304 1338 1343 1347 1362 1369 1385 1427 1428 1433 1438 1446 1448 1451 1456 2720 2794 2825 2852 2889 2899 2913 2926 2931 2938 2956 2975 2983 2988 2992 2995 2998 3030", "structure_Å": "Al1 0.00 0.00 2.08; C2 0.05 2.18 2.33; H3 -0.59 1.74 3.13; H4 -0.70 2.91 1.95; C5 1.18 2.97 3.02; H6 1.90 3.30 2.23; C7 1.98 2.14 4.03; H8 2.45 1.26 3.58; H9 2.77 2.76 4.48; H10 1.33 1.80 4.85; C11 0.62 4.23 3.68; H12 0.10 4.87 2.95; H13 1.43 4.83 4.14; H14 -0.10 3.97 4.47; C15 -0.26 -0.93 3.81; H16 0.00 -0.28 4.67; H17 0.49 -1.75 3.82; C18 -1.67 -1.51 4.01; H19 -1.93 -2.10 3.10; C20 -2.70 -0.40 4.15; H21 -3.72 -0.80 4.29; H22 -2.73 0.25 3.25; H23 -2.47 0.24 5.02; C24 -1.73 -2.46 5.21; H25 -2.73 -2.90 5.32; H26 -1.00 -3.28 5.10; H27 -1.48 -1.92 6.14; F28 1.87 -0.10 1.79; Al(s) 0.18 2.02 0.11; Al(s) 2.30 -0.03 0.01; Al(s) -1.78 -0.08 0.07; Al(s) 0.15 -2.08 -0.04"}}, "notes": ["Whatever has over nine atoms other than H is in a wider cell than the rest. Each energy is taken against its own cell's clean slab.", "Another path has a saddle in rev-vdW-DF2, at +0.16 eV from this top.", "No barrier was sought between the gas and its adsorbed state."], "run_times": ["a search for a fragment's poses with the learned potential PET-MAD (154 atoms): 1,733 s on 16 vCPUs (Intel Xeon).", "a search for a step's saddles with the learned potential PET-MAD (154 atoms): 1,658 s on 16 vCPUs (Intel Xeon).", "rev-vdW-DF2 search for a saddle and its ends in our DFT code, with the learned potential PET-MAD choosing the steps, 2 runs (154 atoms): 151 to 1,379 s each on 16 vCPUs (AMD EPYC).", "rev-vdW-DF2 relaxation of a slab in our DFT code (126 atoms): 69 s on 16 vCPUs (Intel Xeon).", "rev-vdW-DF2 single point on a slab in our DFT code, with a search for lower electronic states, 3 runs (126 to 154 atoms): 41 to 1,999 s each on 16 vCPUs (AMD EPYC, Intel Xeon).", "r²SCAN+rVV10 single point on a slab in our DFT code, with a search for lower electronic states, 2 runs (126 to 154 atoms): 311 to 664 s each on 16 vCPUs (Intel Xeon).", "optB88-vdW single point on a slab in our DFT code, with a search for lower electronic states, 2 runs (126 to 154 atoms): 117 to 259 s each on 16 vCPUs (AMD EPYC, Intel Xeon).", "RPBE single point on a slab in our DFT code, with a search for lower electronic states, 2 runs (126 to 154 atoms): 196 to 317 s each on 16 vCPUs (Intel Xeon).", "searches for saddles and their ends with a learned potential, and not DFT (154 atoms): 24 s on one shared H100.", "rev-vdW-DF2 force constants of an adsorbate by finite differences in our DFT code, 5 runs (154 atoms): 1,098 to 2,140 s each on 16 vCPUs (AMD EPYC, Intel Xeon)."]}